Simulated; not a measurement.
{"formula": "Ba4AsPO", "space_group": "Cmcm", "property": "infrared spectrum", "method": {"name": "r²SCAN+rVV10, from the harmonic vibrations at Γ and the Born charges, with the response to a field in r²SCAN", "program": "dft", "known_error": "In our tests of r²SCAN on 200 measured infrared and Raman lines of 41 crystals, half of the frequencies were within 1.6% and nine in ten within 7%, soft ones worst, but no intensity was compared with a measurement."}, "notes": ["Only a few kinds of bond are examined in naming a mode's motion, so it may also stretch others.", "The lines are at their harmonic, transverse frequencies, and a negative one is imaginary. Stability away from Γ wasn't calculated. Intensities are areas, averaged over directions and for a mole of the formula as it's written. A relative one has the largest as 100, and is null where symmetry forbids the line. Brackets give the direction of the field that is absorbed. Only the main shares of the kinetic energy are given."], "caution": "Some of these results are doubtful; see the notes after them.", "values": {"infrared_active_lines": 21, "strongest_line_cm-1": null, "as_calculated_for_the_unstable_structure": {"strongest_line_cm-1": null, "its_intensity_km_per_mol": null, "total_intensity_km_per_mol": 4269, "highest_polar_longitudinal_frequency_cm-1": 311, "lines": [{"frequency_cm-1": -81, "symmetry": "B2u (∥ b)", "relative_intensity": 100, "raman_active": false, "kinetic_energy": "O 78%, Ba 19%", "motion": "stretches Ba–O"}, {"frequency_cm-1": -33, "symmetry": "B1u (∥ c)", "relative_intensity": 4, "raman_active": false, "kinetic_energy": "Ba 94%"}, {"frequency_cm-1": -21, "symmetry": "Au", "relative_intensity": null, "raman_active": false, "kinetic_energy": "Ba 100%"}, {"frequency_cm-1": 14, "symmetry": "B3u (∥ a)", "relative_intensity": 11, "raman_active": false, "kinetic_energy": "Ba 92%"}, {"frequency_cm-1": 25, "symmetry": "B1u (∥ c)", "relative_intensity": 16, "raman_active": false, "kinetic_energy": "Ba 86%"}, {"frequency_cm-1": 32, "symmetry": "B3u (∥ a)", "relative_intensity": 7, "raman_active": false, "kinetic_energy": "Ba 84%, As 16%"}, {"frequency_cm-1": 35, "symmetry": "B1g", "relative_intensity": null, "raman_active": true, "kinetic_energy": "Ba 98%"}, {"frequency_cm-1": 36, "symmetry": "Au", "relative_intensity": null, "raman_active": false, "kinetic_energy": "Ba 100%"}, {"frequency_cm-1": 59, "symmetry": "B3g", "relative_intensity": null, "raman_active": true, "kinetic_energy": "Ba 98%"}, {"frequency_cm-1": 61, "symmetry": "B1g", "relative_intensity": null, "raman_active": true, "kinetic_energy": "Ba 100%"}, {"frequency_cm-1": 63, "symmetry": "Ag", "relative_intensity": null, "raman_active": true, "kinetic_energy": "Ba 74%, O 25%"}, {"frequency_cm-1": 68, "symmetry": "B3g", "relative_intensity": null, "raman_active": true, "kinetic_energy": "Ba 95%"}, {"frequency_cm-1": 72, "symmetry": "B1u (∥ c)", "relative_intensity": 27, "raman_active": false, "kinetic_energy": "Ba 84%"}, {"frequency_cm-1": 77, "symmetry": "B3u (∥ a)", "relative_intensity": 70, "raman_active": false, "kinetic_energy": "Ba 51%, As 35%"}, {"frequency_cm-1": 78, "symmetry": "B2u (∥ b)", "relative_intensity": 4, "raman_active": false, "kinetic_energy": "Ba 91%"}, {"frequency_cm-1": 82, "symmetry": "B1u (∥ c)", "relative_intensity": 49, "raman_active": false, "kinetic_energy": "As 51%, Ba 46%"}, {"frequency_cm-1": 85, "symmetry": "B3u (∥ a)", "relative_intensity": 8, "raman_active": false, "kinetic_energy": "Ba 77%, As 22%"}, {"frequency_cm-1": 86, "symmetry": "B1g", "relative_intensity": null, "raman_active": true, "kinetic_energy": "As 94%"}, {"frequency_cm-1": 89, "symmetry": "B3g", "relative_intensity": null, "raman_active": true, "kinetic_energy": "As 90%"}, {"frequency_cm-1": 91, "symmetry": "Au", "relative_intensity": null, "raman_active": false, "kinetic_energy": "Ba 100%"}, {"frequency_cm-1": 97, "symmetry": "Ag", "relative_intensity": null, "raman_active": true, "kinetic_energy": "Ba 71%, As 17%"}, {"frequency_cm-1": 100, "symmetry": "B3u (∥ a)", "relative_intensity": 11, "raman_active": false, "kinetic_energy": "Ba 82%"}, {"frequency_cm-1": 101, "symmetry": "B1u (∥ c)", "relative_intensity": 16, "raman_active": false, "kinetic_energy": "Ba 74%"}, {"frequency_cm-1": 111, "symmetry": "B1u (∥ c)", "relative_intensity": 21, "raman_active": false, "kinetic_energy": "P 71%, Ba 20%"}, {"frequency_cm-1": 112, "symmetry": "Ag", "relative_intensity": null, "raman_active": true, "kinetic_energy": "Ba 42%, O 31%, As 24%"}, {"frequency_cm-1": 112, "symmetry": "B2u (∥ b)", "relative_intensity": 21, "raman_active": false, "kinetic_energy": "Ba 79%, As 19%"}, {"frequency_cm-1": 120, "symmetry": "B2u (∥ b)", "relative_intensity": 16, "raman_active": false, "kinetic_energy": "Ba 90%"}, {"frequency_cm-1": 126, "symmetry": "B3u (∥ a)", "relative_intensity": 27, "raman_active": false, "kinetic_energy": "P 72%, Ba 19%"}, {"frequency_cm-1": 136, "symmetry": "B1g", "relative_intensity": null, "raman_active": true, "kinetic_energy": "P 92%"}, {"frequency_cm-1": 139, "symmetry": "B3g", "relative_intensity": null, "raman_active": true, "kinetic_energy": "P 84%"}, {"frequency_cm-1": 142, "symmetry": "B2u (∥ b)", "relative_intensity": 1, "raman_active": false, "kinetic_energy": "As 57%, Ba 32%"}, {"frequency_cm-1": 156, "symmetry": "Ag", "relative_intensity": null, "raman_active": true, "kinetic_energy": "As 57%, O 32%"}, {"frequency_cm-1": 184, "symmetry": "B2u (∥ b)", "relative_intensity": 7, "raman_active": false, "kinetic_energy": "Ba 82%"}, {"frequency_cm-1": 197, "symmetry": "B2u (∥ b)", "relative_intensity": 36, "raman_active": false, "kinetic_energy": "P 72%, Ba 25%"}, {"frequency_cm-1": 217, "symmetry": "Ag", "relative_intensity": null, "raman_active": true, "kinetic_energy": "P 94%"}, {"frequency_cm-1": 265, "symmetry": "B1u (∥ c)", "relative_intensity": 99, "raman_active": false, "kinetic_energy": "O 86%", "motion": "stretches Ba–O"}, {"frequency_cm-1": 265, "symmetry": "B3u (∥ a)", "relative_intensity": 97, "raman_active": false, "kinetic_energy": "O 86%", "motion": "stretches Ba–O"}, {"frequency_cm-1": 410, "symmetry": "B1g", "relative_intensity": null, "raman_active": true, "kinetic_energy": "O 99%", "motion": "stretches Ba–O"}, {"frequency_cm-1": 411, "symmetry": "B3g", "relative_intensity": null, "raman_active": true, "kinetic_energy": "O 99%", "motion": "stretches Ba–O"}]}}, "structure": {"cell": {"a": 7.232, "b": 17.072, "c": 7.236}, "sites": [["Ba", "4c", 0, 0.0708, 0.25], ["Ba", "4c", 0, 0.4232, 0.25], ["Ba", "8d", 0.25, 0.25, 0], ["As", "4c", 0, 0.6135, 0.25], ["P", "4c", 0, 0.8847, 0.25], ["O", "4c", 0, 0.2551, 0.25]], "relaxed_in": "r²SCAN+rVV10", "starting_structure": "a calculated one from the Alexandria database"}, "ground_state": {"method": "r²SCAN+rVV10", "program": "dft", "energy_above_hull_meV_per_atom": 8, "magnetic_order": "none"}, "notes_on_the_results": {"notes": ["By symmetry, the optical modes are 5Ag + 5B1g + 5B3g, seen in Raman spectra alone; 7B1u + 7B2u + 7B3u, seen in infrared spectra alone; and 3Au, seen in neither.", "The mode at 81i cm⁻¹ would give the strongest line if its frequency were real. The second strongest line, at 265 cm⁻¹, is 99% as strong as the strongest, so a small error could make them change places. No line or strength counts as a value, since the structure is unstable.", "The Born charges, as means over directions and each element's atoms, are 2.63 for Ba, −3.63 for As, −3.71 for P and −3.17 for O.", "An imaginary frequency means that in r²SCAN+rVV10 the crystal would distort along that vibration. Moving the atoms along the vibration at 81i cm⁻¹ would lower the space group to Amm2.", "The remaining notes are on the crystal's structure and ground state.", "At its size, the gap in r²SCAN+rVV10 is typically 20 to 40% too narrow, by our tests, and can be under half the real one."]}, "run_times": {"this_property": ["r²SCAN+rVV10 finite-difference Γ-point phonons with their ground state (14 atoms, 75 k-points): 4.0 min on 16 vCPUs (Intel Xeon).", "r²SCAN DFPT permittivity and Born charges with their ground state (14 atoms, 75 k-points, further k-points of its own for the field's response): 94 s on 16 vCPUs (AMD EPYC).", "Together these used 90 vCPU-minutes."]}}